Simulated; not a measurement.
{"formula": "Sc2Te1.125Se1.875", "space_group": "Fddd", "property": "random alloy", "of": {"alloy": "Sc2(Te1-xSex)3", "x": 0.625}, "method": {"name": "r²SCAN+rVV10 on a special quasirandom cell of 80 atoms, at 0 K and without the entropy of mixing; the gap is HSE06's without spin–orbit coupling, self-consistent on one k-point, plus what a dense mesh adds in the end members, and with degenerate band edges averaged", "program": "The DFT code, and icet 4.0 for the arrangement", "known_error": "In our tests on 27 semiconductors to which it gave under 1 eV, HSE06 missed the measured gap by 0.2 eV on average; in 15 alloys, mostly of tetrahedral semiconductors, its bowing was 0.2 eV off on average."}, "notes": ["The distances are means over each shared site's 4 nearest atoms.", "Te is spread evenly over 2 kinds of site, though real atoms may prefer one.", "The formation energy is relative to hcp Sc (ferromagnetic in r²SCAN+rVV10, unlike the real metal; the moments lower that metal by about 40 meV per Sc atom), trigonal Te and trigonal Se.", "Coordinates of k are in the reciprocal axes of the conventional cell."], "caution": "Some of these results are doubtful; see the notes after them.", "values": {"band_gap_eV": 0.98, "band_gap_with_spin_orbit_eV": 0.76, "gap_type": null, "valence_top_at": "Γ", "conduction_bottom_at": "zone-boundary point k = (0, 1, 0)", "least_direct_gap_eV": 0.98, "bowing_at_this_x_eV": 0.46, "bowing_with_spin_orbit_eV": 0.52, "end_members_gaps_in_this_structure_eV": {"Sc2Te3": 0.6, "Sc2Se3": 1.38}, "mixing_energy_meV_per_atom": 21.1, "interaction_parameter_eV_per_shared_site": 0.15, "formation_energy_eV_per_atom": -1.755, "density_g_per_cm3": 4.87, "volume_Å3_per_atom": 26.02, "volume_above_vegards_law_percent": 0.3, "mean_nearest_neighbour_distances_Å": {"Sc–Te": 2.89, "Sc–Se": 2.72}}, "structure": {"origin_choice": 2, "cell": {"a": 7.899, "b": 11.162, "c": 23.614}, "sites": [["Sc", "16g", 0.125, 0.125, 0.0425], ["Sc", "16g", 0.125, 0.125, 0.3755], [{"Te": 0.375, "Se": 0.625}, "16e", 0.3743, 0.125, 0.125], [{"Te": 0.375, "Se": 0.625}, "32h", 0.122, 0.3767, 0.5427]], "relaxed_in": "r²SCAN+rVV10", "starting_structure": "one between the relaxed Sc2Te3 and Sc2Se3, both begun in the structure of Sc2Te3, which is a measured one from the Crystallography Open Database"}, "ground_state": {"method": "r²SCAN+rVV10", "program": "dft", "energy_above_hull_meV_per_atom": 21}, "notes_on_the_results": {"notes": ["The direct and indirect gaps are too close to tell which is the smaller.", "The gap with spin–orbit coupling is HSE06's, less the 0.22 eV that the coupling takes from r²SCAN+rVV10's gap in this cell.", "The structure is the supercell's average, in Sc2Te3's symmetry, and the atoms lie up to 0.21 Å from its sites. A learned potential took the relaxation's first steps, and DFT finished it."]}, "run_times": {"this_property": ["r²SCAN+rVV10 single point, 4 runs (20 atoms): from 9 s (25 k-points, spin-polarised, light settings) to 15 s (96 k-points) on 16 vCPUs (AMD EPYC), summing to 48 s.", "r²SCAN+rVV10 single point, 2 runs (20 atoms, 25 k-points): 12 s (light settings) and 15 s on 4 vCPUs (AMD EPYC).", "r²SCAN+rVV10 relaxation (20 atoms, 32 k-points, 5 steps): 15 s on 16 vCPUs (AMD EPYC).", "r²SCAN+rVV10 single point with band energies, 2 runs (20 atoms, 48 k-points): 13 s (bands at 18 k-points) and 22 s (bands at 63 k-points) on 16 vCPUs.", "r²SCAN+rVV10+SOC single point with band energies (20 atoms, 25 k-points, bands at 9 k-points): 26 s on 16 vCPUs (AMD EPYC).", "r²SCAN+rVV10+SOC single point with density of states (20 atoms, 32 k-points, 256-point k-mesh for the density of states): 72 s on 16 vCPUs (AMD EPYC).", "The learned potential PET-MAD, first guess at the structure, which DFT may not use (20 atoms): 9 s on 4 vCPUs (AMD EPYC).", "r²SCAN+rVV10 single point, 3 runs (20 atoms): from 33 s (32 k-points) to 39 s (25 k-points, spin-polarised) on 4 vCPUs (Intel Xeon), summing to 1.8 min.", "r²SCAN+rVV10 single point, 2 runs (20 atoms, 96 k-points): 18 to 30 s each on 16 vCPUs (Intel Xeon).", "r²SCAN+rVV10 relaxation, 2 runs: 7 s (20 atoms, 48 k-points, 4 steps) and 3.5 min (80 atoms, 2×2×2 k-mesh, 5 steps) on 16 vCPUs.", "r²SCAN+rVV10 single point with band energies, 3 runs: from 9 s (20 atoms, 48 k-points, bands at 54 k-points) to 13 s (80 atoms, 1 k-point, bands at 2 k-points) on 16 vCPUs, summing to 33 s.", "r²SCAN+rVV10 single point with band energies, 2 runs (20 atoms, 4 k-points, bands at 2 k-points): 15 to 16 s each on 4 vCPUs (Intel Xeon).", "The learned potential PET-MAD, relaxations of the shaken end members, with the choice of their supercell (80 atoms): 32 s on 4 vCPUs (AMD EPYC).", "HSE06 single point with band energies, 2 runs (20 atoms, 32 k-points, bands at 2 k-points): 35 to 45 s each on 32 vCPUs (Intel Xeon).", "HSE06 single point with band energies, 2 runs (20 atoms, 4 k-points, bands at 2 k-points): 52 to 89 s each on 16 vCPUs (Intel Xeon).", "icet and the learned potential PET-MAD, search for a special quasirandom structure, and its relaxation to start DFT from (80 atoms): 39 s on 4 vCPUs (AMD EPYC).", "r²SCAN+rVV10+SOC single point with band energies, 3 runs (bands at 2 k-points): from 14 s (20 atoms, 4 k-points) to 2.1 min (80 atoms, 1 k-point) on 16 vCPUs (Intel Xeon), summing to 2.6 min.", "HSE06 single point with unfolded bands (80 atoms, 1 k-point, bands at 2 k-points): 30 min on 32 vCPUs (Intel Xeon).", "Together these used 21 vCPU-hours.", "Of these, the runs added for a random alloy's supercell (methods run: r²SCAN+rVV10, a learned potential, HSE06, r²SCAN+rVV10+SOC) used 20 vCPU-hours.", "A calculation may also rest on runs that weren't added for it.", "Its runs, timed or not, include those on its pure end members."]}}